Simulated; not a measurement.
{"material": "amorphous SiO₂/largely crystalline HfO₂ with an oxide layer of 75% Te and 25% La", "family": "dipole layers between amorphous silica and largely crystalline hafnia", "design": {"dopant": "Te", "codopant": "La", "share": 25}, "added_cations_1e14_per_cm2": {"La": 1.81, "Te": 5.44}, "method": "Learned potentials made this structure. NEP89 quenched the two films, and PET-MAD relaxed them, and then, with every mass set to 25 u, melted the middle of the stack at 5000 K, held it at 3200 K for 4.5 ps, cooled it to 1400 K in 9 ps and then to 100 K, and relaxed it. r²SCAN at 500 eV (PAW, Γ point, dipole correction) then relaxed it for up to 12 steps, towards 0.12 eV/Å. Atoms tagged 0 stayed where the potentials put them, and those tagged 2 moved as one body. The undoped stacks' and crystalline oxides' values were calculated beforehand in the DFT code, with the same PAW files. A threshold shift is the vacuum step of a blank, which is the same stack with a layer of HfO₂, less this stack's.", "check_against_measurements": "This method missed its check: for six elements, differences between mean shifts were 0.32 V off, where 0.25 was allowed and predicting no change gives 0.44. That supports a large change's direction, and not its size. The other quantities are unchecked. No measured shift was compared for Te.", "limits": "There is no silicon channel, gate metal or fixed charge, and the layer was put at the interface by hand. The potentials have no explicit long-range electrostatics. PET-MAD's energies favour large dipoles more than r²SCAN's do, so it probably exaggerates differences between layers. The slab's free faces can set its gap. The melt's height is fixed by an assumed volume for each oxide, which the added thickness mostly repeats.", "note": "This is one small glass. Its step scatters from glass to glass by 0.6 to 1.2 V, depending on the layer, so only the mean of many is a prediction. A state's shares are as the DFT code divides it among the atoms, and another division would give other shares.", "zero_of_the_shifts": "The blank only adds HfO₂ to HfO₂, which should shift nothing, yet its vacuum step lies 0.26 ± 0.05 V from that of the stack with no layer, for an unknown cause. So the zero of these shifts is unsure by about that much, and those from the blank were mostly more negative than the measured ones.", "threshold_shift_of_all_cells_V": {"mean": -0.716, "standard_error": 0.081, "cells": 128, "mean_from_the_stack_with_no_layer": -0.451}, "r2SCAN": {"vacuum_step_hafnia_less_silica_eV": -0.363, "slab_gap_eV": 3.132, "highest_filled_state_shares": {"O": 0.93, "Si": 0.0, "Hf": 0.04, "Te": 0.02, "La": 0.01}, "lowest_empty_state_shares": {"O": 0.44, "Si": 0.01, "Hf": 0.02, "Te": 0.52, "La": 0.0}, "threshold_shift_V": -0.091, "largest_force_left_eV_per_angstrom": 0.066, "dopants": {"La": {"effective_coordination_number": 4.7, "oxygen_bond_angstrom": 2.393, "share_of_its_oxygens_on_Si": 0.22, "share_of_its_oxygens_on_Hf": 0.67}, "Te": {"effective_coordination_number": 3.34, "oxygen_bond_angstrom": 1.926, "share_of_its_oxygens_on_Si": 0.37, "share_of_its_oxygens_on_Hf": 0.42}}, "Si_O_Si_bridges": 42, "oxygens_on_one_Si": 12, "O_O_bonds": 0}, "structure_from_the_learned_potentials": {"cell_angstrom": [10.5, 10.5, 30.0], "elements": "O O Si Si Si O O O Si O O Si O O Si O Si O Si Si O O O O O Si O Si O O O O Si O Si Si O O Si O O O O Si O O O O O O Si O O Si O O O O O O Si O Si O Si Si O O O Si Si O O O O O O O Hf O O Hf O Hf O Hf Hf O Hf O Hf Hf O O Hf O O O Hf O O O O O O Hf O O Hf O O Hf O O Hf O Hf O Hf O Hf Hf Hf O Hf O Hf O O O Hf O O O O O O O O O Hf O O Hf O Te O O O O O Te Te O O O O O Te Te O O La La O O Te", "tags": "11100011100110011011101000011110000000100010011110101111001111101011100022111121112122111221121122212221122111211111211112212211121212112211111211111111111111111111111", "positions_angstrom": [[4.908, 7.769, 13.559], [1.961, 3.726, 13.269], [10.337, 7.198, 12.488], [5.177, 0.056, 6.896], [10.236, 8.836, 7.281], [8.065, 0.122, 8.595], [1.084, 5.045, 15.447], [2.228, 9.224, 9.669], [8.504, 2.959, 12.937], [1.141, 4.42, 7.675], [4.697, 5.555, 5.715], [1.646, 5.157, 13.951], [9.379, 0.322, 10.897], [2.021, 5.082, 5.31], [1.091, 3.98, 6.109], [0.694, 8.133, 11.455], [5.877, 8.72, 14.412], [6.965, 6.523, 6.858], [8.934, 9.853, 9.715], [4.749, 4.08, 9.318], [1.522, 6.553, 9.559], [5.476, 10.496, 8.458], [8.032, 6.625, 9.268], [4.266, 1.364, 6.496], [8.49, 2.088, 6.866], [3.159, 6.142, 5.841], [2.283, 10.496, 5.525], [5.19, 0.949, 9.777], [0.61, 5.876, 12.94], [1.228, 1.172, 10.575], [5.456, 4.979, 10.469], [9.384, 10.019, 6.485], [2.674, 8.983, 6.039], [4.204, 9.258, 6.616], [2.622, 1.268, 6.509], [8.585, 3.684, 6.522], [8.774, 4.814, 7.702], [2.877, 6.382, 7.428], [2.262, 0.369, 9.602], [6.706, 0.15, 6.289], [2.934, 7.616, 5.157], [1.292, 8.655, 6.87], [3.697, 8.02, 17.204], [8.154, 0.487, 7.017], [1.854, 2.555, 5.93], [8.0, 8.808, 10.505], [3.166, 4.449, 9.226], [6.687, 9.723, 13.396], [5.194, 2.522, 9.384], [9.471, 7.399, 7.089], [6.373, 0.684, 12.691], [7.084, 4.106, 5.931], [6.601, 6.828, 11.598], [0.001, 1.185, 11.657], [6.141, 0.64, 11.073], [7.088, 7.937, 15.203], [10.009, 3.853, 5.676], [5.543, 4.683, 8.079], [3.2, 7.408, 11.475], [9.085, 6.654, 11.671], [7.905, 7.221, 10.745], [4.939, 3.151, 17.711], [1.949, 7.842, 10.486], [2.164, 1.002, 8.068], [3.374, 7.505, 13.105], [2.068, 5.464, 8.491], [0.462, 0.523, 13.075], [3.685, 0.688, 10.293], [7.718, 1.51, 13.087], [8.352, 6.4, 7.721], [6.032, 5.204, 6.605], [10.206, 9.215, 8.862], [9.421, 3.394, 23.199], [1.915, 10.255, 22.58], [9.976, 1.852, 21.21], [10.44, 4.04, 18.966], [4.466, 1.224, 20.958], [2.916, 8.23, 21.075], [3.358, 8.655, 23.028], [0.09, 8.658, 20.852], [2.004, 7.233, 18.904], [8.906, 8.568, 19.524], [10.0, 8.738, 24.843], [6.019, 3.813, 22.071], [1.946, 1.66, 24.505], [3.127, 1.618, 22.842], [0.852, 9.541, 14.304], [5.059, 5.774, 21.966], [0.701, 0.313, 17.43], [4.175, 3.437, 22.994], [8.732, 1.476, 22.994], [0.543, 0.122, 20.919], [2.077, 10.239, 19.338], [6.856, 4.811, 23.739], [6.065, 0.053, 21.74], [4.494, 3.462, 12.14], [9.812, 7.088, 22.958], [7.258, 7.801, 24.77], [5.983, 6.675, 23.818], [7.892, 3.762, 18.424], [9.926, 10.23, 22.703], [1.551, 3.61, 22.705], [2.027, 8.706, 24.658], [6.797, 2.092, 22.602], [9.958, 1.601, 16.703], [0.672, 6.981, 24.418], [1.769, 6.87, 22.72], [5.345, 9.187, 20.166], [6.073, 7.396, 20.839], [2.498, 5.24, 20.875], [1.938, 5.086, 24.728], [3.237, 1.458, 19.376], [2.38, 1.536, 17.415], [5.808, 5.306, 15.919], [6.653, 2.322, 18.862], [2.541, 3.327, 19.346], [8.766, 5.298, 22.959], [3.921, 3.365, 14.969], [0.902, 3.508, 20.659], [9.978, 10.312, 19.018], [1.056, 6.924, 20.727], [3.069, 5.231, 23.019], [0.558, 3.443, 24.399], [7.471, 6.835, 19.456], [8.428, 8.598, 23.365], [9.942, 1.478, 24.686], [3.664, 8.66, 19.205], [10.266, 5.204, 21.266], [7.083, 1.026, 20.245], [7.425, 10.391, 23.363], [3.908, 4.86, 19.355], [9.962, 5.269, 24.74], [9.969, 6.854, 19.315], [5.442, 8.446, 22.581], [7.783, 4.505, 21.217], [7.758, 8.985, 21.122], [3.988, 6.822, 24.08], [4.354, 0.079, 23.266], [1.969, 1.682, 21.03], [7.462, 6.882, 22.375], [8.818, 5.154, 19.583], [4.671, 6.757, 19.454], [5.387, 3.681, 20.093], [0.734, 10.328, 24.292], [6.941, 1.352, 17.162], [3.867, 0.487, 16.321], [8.794, 3.479, 14.41], [8.534, 6.023, 16.954], [2.989, 6.128, 13.885], [5.151, 1.273, 13.557], [4.37, 0.019, 18.119], [5.64, 3.481, 15.922], [3.451, 2.449, 13.284], [2.492, 8.722, 13.634], [10.339, 9.585, 16.069], [7.991, 8.742, 17.634], [10.051, 8.176, 13.736], [3.216, 5.264, 17.464], [2.277, 6.793, 17.017], [7.025, 7.096, 17.056], [9.811, 2.623, 12.0], [5.188, 9.611, 15.584], [8.123, 0.019, 15.941], [9.771, 3.921, 16.469], [2.236, 10.035, 15.957], [7.498, 3.975, 12.07], [5.934, 5.093, 12.26]]}, "structure_after_r2SCAN": {"cell_angstrom": [10.5, 10.5, 30.0], "elements": "O O Si Si Si O O O Si O O Si O O Si O Si O Si Si O O O O O Si O Si O O O O Si O Si Si O O Si O O O O Si O O O O O O Si O O Si O O O O O O Si O Si O Si Si O O O Si Si O O O O O O O Hf O O Hf O Hf O Hf Hf O Hf O Hf Hf O O Hf O O O Hf O O O O O O Hf O O Hf O O Hf O O Hf O Hf O Hf O Hf Hf Hf O Hf O Hf O O O Hf O O O O O O O O O Hf O O Hf O Te O O O O O Te Te O O O O O Te Te O O La La O O Te", "tags": "11100011100110011011101000011110000000100010011110101111001111101011100022111121112122111221121122212221122111211111211112212211121212112211111211111111111111111111111", "positions_angstrom": [[4.909, 7.873, 13.392], [1.93, 3.653, 13.135], [10.39, 7.186, 12.359], [5.177, 0.056, 6.896], [10.236, 8.836, 7.281], [8.065, 0.122, 8.595], [1.115, 5.17, 15.199], [2.247, 9.248, 9.578], [8.546, 3.031, 12.774], [1.141, 4.42, 7.675], [4.697, 5.555, 5.715], [1.74, 5.149, 13.731], [9.389, 0.369, 10.848], [2.021, 5.082, 5.31], [1.091, 3.98, 6.109], [0.69, 8.224, 11.37], [5.884, 8.817, 14.239], [6.965, 6.523, 6.858], [8.94, 9.856, 9.711], [4.737, 4.109, 9.322], [1.489, 6.577, 9.516], [5.476, 10.496, 8.458], [7.967, 6.648, 9.24], [4.266, 1.364, 6.496], [8.49, 2.088, 6.866], [3.159, 6.142, 5.841], [2.283, 10.496, 5.525], [5.203, 0.984, 9.747], [0.793, 5.91, 12.665], [1.266, 1.189, 10.547], [5.459, 5.073, 10.418], [9.384, 10.019, 6.485], [2.674, 8.983, 6.039], [4.204, 9.258, 6.616], [2.622, 1.268, 6.509], [8.585, 3.684, 6.522], [8.774, 4.814, 7.702], [2.877, 6.382, 7.428], [2.296, 0.381, 9.589], [6.706, 0.15, 6.289], [2.934, 7.616, 5.157], [1.292, 8.655, 6.87], [3.744, 8.182, 16.922], [8.154, 0.487, 7.017], [1.854, 2.555, 5.93], [8.037, 8.805, 10.53], [3.155, 4.468, 9.239], [6.715, 9.808, 13.234], [5.16, 2.548, 9.343], [9.471, 7.399, 7.089], [6.469, 0.791, 12.587], [7.084, 4.106, 5.931], [6.678, 6.8, 11.654], [0.021, 1.224, 11.593], [6.229, 0.736, 10.982], [7.091, 8.019, 15.005], [10.009, 3.853, 5.676], [5.543, 4.683, 8.079], [3.216, 7.481, 11.351], [9.168, 6.588, 11.535], [7.93, 7.211, 10.731], [4.889, 3.322, 17.477], [1.94, 7.884, 10.403], [2.164, 1.002, 8.068], [3.401, 7.476, 12.977], [2.068, 5.464, 8.491], [0.452, 0.544, 13.006], [3.719, 0.678, 10.303], [7.855, 1.541, 13.026], [8.352, 6.4, 7.721], [6.032, 5.204, 6.605], [10.206, 9.215, 8.862], [9.422, 3.63, 22.904], [1.916, 10.491, 22.285], [9.992, 2.098, 20.92], [10.441, 4.261, 18.682], [4.489, 1.452, 20.63], [2.931, 8.464, 20.782], [3.359, 8.891, 22.734], [0.09, 8.879, 20.58], [1.956, 7.527, 18.582], [8.905, 8.785, 19.268], [10.001, 8.974, 24.549], [6.027, 4.046, 21.806], [1.947, 1.896, 24.21], [3.128, 1.854, 22.547], [0.801, 9.504, 14.17], [5.052, 6.007, 21.692], [0.682, 0.482, 17.176], [4.176, 3.673, 22.7], [8.734, 1.711, 22.7], [0.539, 0.348, 20.635], [2.058, 10.459, 19.062], [6.858, 5.047, 23.445], [6.078, 0.268, 21.443], [4.421, 3.522, 11.956], [9.813, 7.324, 22.663], [7.26, 8.037, 24.475], [5.984, 6.911, 23.524], [7.886, 3.937, 18.152], [9.927, 10.466, 22.409], [1.552, 3.846, 22.411], [2.028, 8.942, 24.364], [6.8, 2.324, 22.311], [9.924, 1.765, 16.444], [0.673, 7.217, 24.124], [1.77, 7.106, 22.425], [5.359, 9.394, 19.859], [6.051, 7.608, 20.562], [2.494, 5.481, 20.56], [1.939, 5.321, 24.433], [3.231, 1.673, 19.085], [2.366, 1.708, 17.109], [5.672, 5.518, 15.807], [6.639, 2.534, 18.639], [2.542, 3.535, 19.071], [8.767, 5.534, 22.665], [3.925, 3.466, 14.78], [0.897, 3.728, 20.374], [9.955, 10.534, 18.76], [1.046, 7.149, 20.433], [3.07, 5.467, 22.725], [0.559, 3.679, 24.105], [7.471, 7.058, 19.204], [8.429, 8.834, 23.07], [9.943, 1.714, 24.392], [3.676, 8.872, 18.919], [10.262, 5.432, 20.973], [7.135, 1.229, 19.98], [7.426, 10.627, 23.068], [3.905, 5.062, 19.07], [9.963, 5.505, 24.445], [9.967, 7.073, 19.034], [5.444, 8.682, 22.287], [7.78, 4.739, 20.924], [7.755, 9.215, 20.852], [3.989, 7.057, 23.785], [4.355, 0.315, 22.972], [1.973, 1.905, 20.737], [7.457, 7.117, 22.086], [8.805, 5.372, 19.283], [4.652, 6.958, 19.178], [5.401, 3.92, 19.826], [0.735, 10.564, 23.998], [6.845, 1.552, 16.926], [3.825, 0.616, 16.056], [8.781, 3.703, 14.187], [8.504, 6.183, 16.787], [3.158, 6.003, 13.624], [5.308, 1.492, 13.441], [4.345, 0.2, 17.838], [5.621, 3.699, 15.727], [3.484, 2.476, 13.153], [2.414, 8.537, 13.639], [10.282, 9.708, 15.888], [7.963, 8.933, 17.388], [10.038, 8.084, 13.646], [3.116, 5.463, 17.231], [2.288, 7.029, 16.74], [7.013, 7.282, 16.861], [9.872, 2.69, 11.876], [5.201, 9.754, 15.371], [8.082, 0.252, 15.723], [9.802, 4.107, 16.235], [2.205, 10.133, 15.752], [7.472, 3.903, 11.84], [5.976, 5.054, 12.191]]}, "run_times": ["melt and quench of 2 cells with the learned potential PET-MAD, 64 runs (167 atoms): 2,096 to 5,328 s each on 4 vCPUs (AMD EPYC, Intel Xeon).", "r²SCAN relaxation, 128 runs (167 atoms): 142 to 1,165 s each on 16 vCPUs (AMD EPYC, Intel Xeon).", "HSE06 single point, 4 runs (167 atoms): 651 to 1,505 s each on 16 vCPUs (AMD EPYC, Intel Xeon)."]}